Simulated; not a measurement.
{"formula": "C14H18BrNO3S", "space_group": "P-1", "property": "Bader charges", "method": {"name": "r²SCAN+rVV10, with Bader's analysis of the density", "program": "our DFT code", "known_error": "In our tests on over 100 crystals, our DFT code's and VASP's mean charges of an element differed by 0.01 e in the median, and by about 0.3 e at most, in perchlorates, where our DFT code's match a calculation with all the electrons."}, "notes": ["Sites are numbered by element in the order of the structure's list, and are given only where an element's atoms differ by 0.05 e or more.", "A Bader charge is not an oxidation state: in a salt it's usually smaller, and in an alloy it also counts how the atoms share the space.", "Our own script averages the atoms' charges, and gives any maximum of the density on a bond between two like atoms of a non-metal or metalloid to those atoms.", "The remaining notes are on the crystal's structure and ground state.", "In a crystal of molecules, the gap in r²SCAN+rVV10 was typically 35 to 45% narrower than by G₀W₀ in our tests."], "values": {"mean_charges_e": {"C": 0.04, "H": 0.04, "O": -1.16, "N": -0.68, "S": 3.03, "Br": -0.16}, "charges_of_unlike_sites_e": {"C1": -0.02, "C2": -0.02, "C3": 0.0, "C4": -0.04, "C5": 0.01, "C6": 0.45, "C7": -0.01, "C8": 0.03, "C9": 0.3, "C10": -0.23, "C11": -0.01, "C12": 0.03, "C13": 0.03, "C14": 0.02, "H1": 0.07, "H2": 0.05, "H3": 0.08, "H4": 0.07, "H5": 0.04, "H6": 0.02, "H7": 0.06, "H8": -0.01, "H9": 0.01, "H10": 0.04, "H11": 0.04, "H12": 0.11, "H13": 0.05, "H14": 0.04, "H15": 0.02, "H16": 0.05, "H17": 0.01, "H18": 0.0, "O1": -0.73, "O2": -1.37, "O3": -1.37}, "mean_basin_volumes_Å3": {"C": 9.2, "H": 6.5, "O": 16.8, "N": 10.8, "S": 6.0, "Br": 34.5}}, "structure": {"cell": {"a": 7.384, "b": 9.741, "c": 10.391, "alpha": 78.21, "beta": 88.72, "gamma": 74.12}, "sites": [["C", "2i", 0.0727, 0.1022, 0.0914], ["C", "2i", 0.0626, 0.6508, 0.0233], ["C", "2i", 0.0903, 0.2243, 0.9999], ["C", "2i", 0.0919, 0.8962, 0.8412], ["C", "2i", 0.1412, 0.6818, 0.513], ["C", "2i", 0.1564, 0.5805, 0.6466], ["C", "2i", 0.2277, 0.6462, 0.9561], ["C", "2i", 0.235, 0.6039, 0.4061], ["C", "2i", 0.238, 0.7928, 0.5449], ["C", "2i", 0.2414, 0.7693, 0.8651], ["C", "2i", 0.2657, 0.2185, 0.924], ["C", "2i", 0.2829, 0.7058, 0.287], ["C", "2i", 0.3101, 0.8808, 0.4273], ["C", "2i", 0.4082, 0.7901, 0.33], ["H", "2i", 0.0539, 0.5554, 0.0956], ["H", "2i", 0.058, 0.6304, 0.7155], ["H", "2i", 0.106, 0.9919, 0.7718], ["H", "2i", 0.1425, 0.4728, 0.6424], ["H", "2i", 0.139, 0.8662, 0.5976], ["H", "2i", 0.1484, 0.5389, 0.3791], ["H", "2i", 0.1895, 0.0039, 0.1091], ["H", "2i", 0.1531, 0.7812, 0.2376], ["H", "2i", 0.1884, 0.9665, 0.3782], ["H", "2i", 0.2534, 0.1805, 0.8332], ["H", "2i", 0.2917, 0.3256, 0.8965], ["H", "2i", 0.3444, 0.5485, 0.9751], ["H", "2i", 0.3661, 0.5256, 0.4499], ["H", "2i", 0.3532, 0.6413, 0.2167], ["H", "2i", 0.3887, 0.1429, 0.9805], ["H", "2i", 0.4015, 0.9373, 0.4625], ["H", "2i", 0.4476, 0.8627, 0.2464], ["H", "2i", 0.4608, 0.2875, 0.625], ["O", "2i", 0.3484, 0.5583, 0.6863], ["O", "2i", 0.4021, 0.3513, 0.1618], ["O", "2i", 0.4561, 0.9036, 0.7149], ["N", "2i", 0.3949, 0.6953, 0.6363], ["S", "2i", 0.4409, 0.7592, 0.769], ["Br", "2i", 0.1255, 0.2173, 0.5379]], "relaxed_in": "r²SCAN+rVV10", "starting_structure": "a measured one from the Crystallography Open Database"}, "ground_state": {"method": "r²SCAN+rVV10", "program": "our DFT code", "energy_above_hull_meV_per_atom": 250, "magnetic_order": "none"}, "notes_on_the_results": {"notes": ["The remaining notes are on the crystal's structure and ground state.", "Its volume ends 5% smaller than in the measured structure from which it began. The calculation leaves out thermal and zero-point expansion."]}, "run_times": {"this_property": ["Our DFT code, r²SCAN+rVV10 single point with Bader charges (76 atoms, 60 k-points): 42 s on 16 vCPUs (AMD EPYC)."]}}